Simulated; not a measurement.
{"material": "amorphous SiO₂/largely crystalline HfO₂ with an oxide layer of 50% Ac and 50% Zr", "family": "dipole layers between amorphous silica and largely crystalline hafnia", "design": {"dopant": "Zr", "codopant": "Ac", "share": 50}, "added_cations_1e14_per_cm2": {"Ac": 3.63, "Zr": 3.63}, "method": "Learned potentials made this structure. NEP89 quenched the two films, and PET-MAD relaxed them, and then, with every mass set to 25 u, melted the middle of the stack at 5000 K, held it at 3200 K for 4.5 ps, cooled it to 1400 K in 9 ps and then to 100 K, and relaxed it. r²SCAN at 500 eV (PAW, Γ point, dipole correction) then relaxed it for up to 12 steps, towards 0.12 eV/Å. Atoms tagged 0 stayed where the potentials put them, and those tagged 2 moved as one body. The undoped stacks' and crystalline oxides' values were calculated beforehand in the DFT code, with the same PAW files. A threshold shift is the vacuum step of a blank, which is the same stack with a layer of HfO₂, less this stack's.", "check_against_measurements": "This method missed its check: for six elements, differences between mean shifts were 0.32 V off, where 0.25 was allowed and predicting no change gives 0.44. That supports a large change's direction, and not its size. The other quantities are unchecked. No measured shift was compared for Ac. No measured shift was compared for Zr.", "limits": "There is no silicon channel, gate metal or fixed charge, and the layer was put at the interface by hand. The potentials have no explicit long-range electrostatics. PET-MAD's energies favour large dipoles more than r²SCAN's do, so it probably exaggerates differences between layers. The slab's free faces can set its gap. The melt's height is fixed by an assumed volume for each oxide, which the added thickness mostly repeats.", "note": "This is one small glass. Its step scatters from glass to glass by 0.6 to 1.2 V, depending on the layer, so only the mean of many is a prediction. A state's shares are as the DFT code divides it among the atoms, and another division would give other shares.", "zero_of_the_shifts": "The blank only adds HfO₂ to HfO₂, which should shift nothing, yet its vacuum step lies 0.26 ± 0.05 V from that of the stack with no layer, for an unknown cause. So the zero of these shifts is unsure by about that much, and those from the blank were mostly more negative than the measured ones.", "threshold_shift_of_all_cells_V": {"mean": -0.488, "standard_error": 0.071, "cells": 126, "mean_from_the_stack_with_no_layer": -0.225}, "r2SCAN": {"vacuum_step_hafnia_less_silica_eV": -0.276, "slab_gap_eV": 4.258, "highest_filled_state_shares": {"Si": 0.01, "O": 0.93, "Hf": 0.02, "Zr": 0.02, "Ac": 0.03}, "lowest_empty_state_shares": {"Si": 0.29, "O": 0.68, "Hf": 0.01, "Zr": 0.01, "Ac": 0.01}, "threshold_shift_V": -1.252, "largest_force_left_eV_per_angstrom": 0.078, "dopants": {"Ac": {"effective_coordination_number": 5.44, "oxygen_bond_angstrom": 2.511, "share_of_its_oxygens_on_Si": 0.42, "share_of_its_oxygens_on_Hf": 0.37}, "Zr": {"effective_coordination_number": 5.31, "oxygen_bond_angstrom": 2.073, "share_of_its_oxygens_on_Si": 0.28, "share_of_its_oxygens_on_Hf": 0.61}}, "Si_O_Si_bridges": 43, "oxygens_on_one_Si": 10, "O_O_bonds": 0}, "structure_from_the_learned_potentials": {"cell_angstrom": [10.5, 10.5, 30.0], "elements": "Si O O O O O O O O O Si O Si O O Si Si Si O O O O Si O O O O O Si O O Si O O O Si Si O O O O O O O O Si O Si O O Si Si Si O Si Si Si Si O O Si O O Si O O O Si O O Si O O O Hf Hf Hf O O Hf Hf O O O O Hf O O O Hf O O Hf O O O Hf O O Hf Hf Hf O Hf O O O O Hf O Hf O O O Hf Hf O O O O Hf O Hf O Hf O O O O Hf O O O O O O O Hf O O O O Hf Hf Zr Ac Ac O O O Zr Ac O O O O O O O O Zr O Zr Ac O O", "tags": "1011111110001011000010010010010011111100010010001011111110001100110001112112111111112222111212121212212112212222211121222121221212221121112112221111111111111111111111", "positions_angstrom": [[6.546, 3.962, 11.551], [1.604, 3.578, 8.855], [9.117, 1.748, 9.574], [3.25, 1.826, 13.198], [7.02, 5.323, 12.287], [8.318, 9.886, 10.284], [9.504, 1.016, 12.021], [5.969, 4.508, 10.142], [5.298, 9.575, 10.991], [5.848, 6.997, 9.218], [1.526, 3.075, 7.322], [8.261, 9.441, 5.591], [9.263, 2.334, 11.043], [1.726, 1.472, 7.257], [0.154, 3.185, 11.154], [9.309, 7.743, 13.741], [8.939, 3.014, 6.237], [4.393, 4.19, 7.264], [9.164, 0.213, 7.714], [5.529, 4.785, 6.206], [4.471, 1.463, 10.6], [5.599, 0.946, 6.419], [9.341, 0.075, 6.096], [7.916, 3.089, 11.452], [7.541, 5.536, 7.775], [2.897, 3.779, 6.658], [6.82, 10.024, 13.363], [0.413, 10.182, 5.834], [8.28, 0.438, 9.034], [0.102, 7.622, 14.654], [4.138, 5.215, 8.497], [7.196, 8.347, 6.223], [1.373, 5.397, 10.806], [9.491, 9.125, 12.766], [2.785, 10.132, 10.304], [3.985, 2.361, 11.884], [1.631, 9.221, 9.676], [5.369, 3.16, 12.286], [1.435, 9.415, 8.074], [3.192, 10.084, 6.186], [8.231, 4.339, 5.534], [2.794, 3.34, 11.249], [5.116, 2.912, 7.96], [6.744, 0.899, 8.749], [8.271, 6.56, 10.07], [7.1, 5.345, 6.216], [7.702, 2.66, 7.261], [7.386, 6.855, 8.719], [1.974, 7.69, 9.995], [7.171, 6.848, 5.535], [1.503, 3.849, 10.426], [4.982, 5.734, 9.734], [6.01, 9.062, 12.355], [8.052, 7.968, 14.737], [4.342, 10.449, 10.028], [7.866, 6.569, 11.662], [9.534, 9.971, 11.389], [1.708, 10.411, 6.818], [7.702, 8.119, 7.752], [9.097, 1.572, 5.445], [8.342, 3.349, 15.936], [6.995, 7.883, 11.854], [4.488, 10.1, 8.415], [6.295, 1.896, 7.558], [0.326, 9.666, 10.517], [9.195, 6.593, 12.596], [5.653, 8.899, 6.241], [4.717, 10.113, 6.806], [10.487, 3.394, 6.748], [2.325, 7.029, 12.654], [2.408, 6.611, 11.115], [3.969, 6.184, 10.888], [4.718, 6.032, 24.555], [1.715, 8.263, 18.426], [7.752, 7.502, 20.443], [6.156, 9.535, 23.028], [1.989, 4.236, 20.401], [8.586, 5.752, 19.625], [0.88, 0.94, 14.612], [7.501, 0.952, 20.412], [5.314, 9.099, 19.119], [1.84, 3.187, 16.074], [6.286, 2.523, 20.922], [6.41, 6.01, 20.991], [2.276, 6.034, 24.503], [0.906, 2.534, 23.023], [9.968, 9.534, 24.554], [5.042, 0.785, 22.737], [3.68, 9.978, 20.048], [4.601, 3.439, 18.649], [9.188, 0.492, 19.308], [10.29, 7.784, 22.74], [3.562, 7.046, 14.208], [5.043, 7.783, 22.741], [2.457, 6.171, 15.682], [10.292, 4.285, 22.739], [10.156, 2.352, 18.946], [2.276, 2.535, 24.496], [3.444, 2.667, 20.207], [8.822, 4.283, 24.132], [6.159, 2.534, 23.033], [7.401, 4.321, 20.366], [9.968, 6.034, 24.554], [0.097, 9.57, 18.875], [4.272, 1.817, 17.562], [5.042, 4.283, 22.74], [2.318, 0.782, 22.541], [1.44, 6.139, 20.84], [0.907, 6.035, 23.028], [2.276, 9.538, 24.501], [3.57, 4.282, 24.129], [7.527, 2.537, 24.51], [7.57, 4.28, 22.548], [6.847, 7.798, 18.704], [2.46, 7.891, 20.311], [1.232, 7.801, 16.326], [7.57, 0.789, 22.548], [0.936, 2.477, 20.89], [7.569, 7.784, 22.547], [4.717, 9.533, 24.552], [3.57, 0.782, 24.126], [8.739, 2.762, 20.267], [6.156, 6.033, 23.03], [5.038, 0.359, 15.229], [3.571, 7.782, 24.13], [7.526, 9.537, 24.501], [6.674, 9.468, 20.843], [2.32, 4.286, 22.542], [1.162, 9.594, 20.797], [8.821, 7.783, 24.131], [9.97, 2.533, 24.552], [10.29, 0.783, 22.736], [4.314, 4.378, 16.798], [4.446, 5.235, 14.014], [4.717, 2.531, 24.555], [3.196, 4.899, 18.934], [7.827, 4.913, 15.909], [2.42, 0.908, 20.417], [7.527, 6.035, 24.503], [6.329, 0.595, 18.863], [5.51, 6.996, 15.699], [2.319, 7.784, 22.546], [0.907, 9.534, 23.027], [8.822, 0.784, 24.131], [5.632, 5.016, 15.522], [9.123, 0.337, 14.734], [1.205, 3.061, 13.848], [10.346, 9.273, 16.867], [6.429, 4.072, 18.648], [4.233, 7.512, 19.748], [6.038, 1.004, 16.862], [8.599, 6.761, 17.327], [0.405, 6.107, 17.131], [7.437, 10.114, 16.265], [2.781, 8.674, 15.351], [1.254, 0.918, 18.688], [9.259, 2.897, 14.672], [0.836, 3.968, 18.75], [4.936, 8.392, 13.412], [6.869, 2.612, 15.853], [2.05, 4.795, 17.136], [9.111, 2.831, 17.285], [6.039, 9.005, 15.252], [2.782, 0.549, 16.0], [5.043, 9.43, 17.2], [9.403, 8.2, 19.547]]}, "structure_after_r2SCAN": {"cell_angstrom": [10.5, 10.5, 30.0], "elements": "Si O O O O O O O O O Si O Si O O Si Si Si O O O O Si O O O O O Si O O Si O O O Si Si O O O O O O O O Si O Si O O Si Si Si O Si Si Si Si O O Si O O Si O O O Si O O Si O O O Hf Hf Hf O O Hf Hf O O O O Hf O O O Hf O O Hf O O O Hf O O Hf Hf Hf O Hf O O O O Hf O Hf O O O Hf Hf O O O O Hf O Hf O Hf O O O O Hf O O O O O O O Hf O O O O Hf Hf Zr Ac Ac O O O Zr Ac O O O O O O O O Zr O Zr Ac O O", "tags": "1011111110001011000010010010010011111100010010001011111110001100110001112112111111112222111212121212212112212222211121222121221212221121112112221111111111111111111111", "positions_angstrom": [[6.571, 3.996, 11.538], [1.604, 3.578, 8.855], [9.106, 1.78, 9.516], [3.26, 2.004, 13.258], [7.077, 5.351, 12.256], [8.35, 9.891, 10.27], [9.564, 1.062, 11.925], [6.005, 4.521, 10.114], [5.398, 9.614, 10.865], [5.848, 6.997, 9.218], [1.526, 3.075, 7.322], [8.261, 9.441, 5.591], [9.271, 2.372, 10.981], [1.726, 1.472, 7.257], [0.128, 3.267, 11.083], [9.311, 7.877, 13.735], [8.939, 3.014, 6.237], [4.393, 4.19, 7.264], [9.164, 0.213, 7.714], [5.529, 4.785, 6.206], [4.457, 1.484, 10.643], [5.599, 0.946, 6.419], [9.341, 0.075, 6.096], [7.916, 3.095, 11.411], [7.541, 5.536, 7.775], [2.897, 3.779, 6.658], [6.966, 10.216, 13.159], [0.413, 10.182, 5.834], [8.28, 0.438, 9.034], [0.058, 7.713, 14.698], [4.138, 5.215, 8.497], [7.196, 8.347, 6.223], [1.4, 5.431, 10.832], [9.574, 9.206, 12.745], [2.805, 10.136, 10.306], [3.988, 2.426, 11.912], [1.667, 9.212, 9.667], [5.378, 3.228, 12.272], [1.435, 9.415, 8.074], [3.192, 10.084, 6.186], [8.231, 4.339, 5.534], [2.804, 3.367, 11.205], [5.116, 2.912, 7.96], [6.744, 0.899, 8.749], [8.294, 6.587, 10.056], [7.1, 5.345, 6.216], [7.702, 2.66, 7.261], [7.386, 6.855, 8.719], [2.049, 7.679, 9.912], [7.171, 6.848, 5.535], [1.512, 3.888, 10.414], [4.993, 5.729, 9.734], [6.117, 9.204, 12.26], [8.032, 8.189, 14.67], [4.356, 10.488, 10.022], [7.894, 6.622, 11.658], [9.58, 10.008, 11.358], [1.708, 10.411, 6.818], [7.702, 8.119, 7.752], [9.097, 1.572, 5.445], [8.369, 3.695, 15.775], [7.008, 7.922, 11.834], [4.488, 10.1, 8.415], [6.295, 1.896, 7.558], [0.348, 9.628, 10.482], [9.203, 6.691, 12.615], [5.653, 8.899, 6.241], [4.717, 10.113, 6.806], [10.487, 3.394, 6.748], [2.364, 7.186, 12.592], [2.448, 6.655, 11.097], [3.988, 6.163, 10.893], [4.806, 6.439, 24.381], [1.819, 8.673, 18.277], [7.837, 7.896, 20.274], [6.244, 9.942, 22.854], [2.063, 4.621, 20.239], [8.66, 6.143, 19.469], [0.849, 1.342, 14.415], [7.564, 1.347, 20.229], [5.377, 9.471, 18.963], [1.836, 3.522, 15.962], [6.348, 2.923, 20.745], [6.488, 6.411, 20.822], [2.364, 6.441, 24.33], [0.994, 2.941, 22.849], [10.056, 9.94, 24.381], [5.13, 1.192, 22.563], [3.76, 10.341, 19.949], [4.676, 3.753, 18.492], [9.249, 0.867, 19.14], [10.378, 8.191, 22.566], [3.664, 7.306, 14.13], [5.131, 8.19, 22.568], [2.514, 6.471, 15.553], [10.38, 4.692, 22.565], [10.224, 2.718, 18.773], [2.364, 2.941, 24.322], [3.509, 3.023, 20.051], [8.91, 4.689, 23.958], [6.247, 2.94, 22.859], [7.467, 4.723, 20.181], [10.056, 6.44, 24.381], [0.173, 9.957, 18.698], [4.342, 2.152, 17.364], [5.13, 4.689, 22.567], [2.406, 1.188, 22.367], [1.533, 6.532, 20.678], [0.995, 6.442, 22.855], [2.364, 9.944, 24.328], [3.658, 4.688, 23.955], [7.615, 2.943, 24.337], [7.658, 4.686, 22.374], [6.923, 8.203, 18.555], [2.55, 8.292, 20.156], [1.357, 8.129, 16.24], [7.658, 1.196, 22.374], [1.004, 2.856, 20.731], [7.657, 8.19, 22.373], [4.805, 9.94, 24.378], [3.658, 1.189, 23.953], [8.796, 3.152, 20.072], [6.244, 6.439, 22.857], [5.204, 0.662, 15.015], [3.659, 8.189, 23.956], [7.614, 9.944, 24.328], [6.737, 9.864, 20.681], [2.408, 4.692, 22.368], [1.218, 9.99, 20.632], [8.909, 8.19, 23.957], [10.058, 2.939, 24.378], [10.378, 1.19, 22.563], [4.338, 4.68, 16.657], [4.563, 5.5, 13.901], [4.805, 2.938, 24.381], [3.298, 5.25, 18.803], [7.928, 5.277, 15.759], [2.48, 1.282, 20.244], [7.615, 6.442, 24.33], [6.387, 0.988, 18.696], [5.482, 7.29, 15.587], [2.407, 8.19, 22.372], [0.995, 9.941, 22.853], [8.91, 1.19, 23.957], [5.715, 5.295, 15.433], [9.191, 0.582, 14.616], [1.117, 3.513, 13.762], [10.446, 9.615, 16.693], [6.483, 4.459, 18.473], [4.307, 7.882, 19.566], [6.101, 1.34, 16.683], [8.723, 7.183, 17.15], [0.553, 6.478, 17.115], [7.493, 10.419, 16.165], [2.833, 8.975, 15.161], [1.313, 1.297, 18.526], [9.222, 3.219, 14.482], [0.907, 4.324, 18.61], [4.999, 8.669, 13.325], [6.853, 3.034, 15.73], [2.129, 5.115, 17.024], [9.166, 3.14, 17.094], [6.09, 9.287, 15.169], [2.868, 0.949, 15.632], [5.082, 9.781, 17.038], [9.49, 8.586, 19.375]]}, "run_times": ["melt and quench of 2 cells with the learned potential PET-MAD, 64 runs (166 atoms): 3,029 to 5,940 s each on 4 vCPUs (AMD EPYC, Intel Xeon).", "r²SCAN relaxation, 128 runs (166 atoms): 300 to 3,095 s each on 16 vCPUs (AMD EPYC, Intel Xeon).", "HSE06 single point, 4 runs (166 atoms): 790 to 1,558 s each on 16 vCPUs (AMD EPYC, Intel Xeon)."]}